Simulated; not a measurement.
{"material": "amorphous As₂₀Sb₂₀Se₆₀", "nominal_atomic_percent": {"As": 20.0, "Sb": 20.0, "Se": 60.0}, "how_its_cells_were_made": "A learned potential (a NEP) cooled 6 melts of about 100 atoms (starting temperature 1200 K) at 0.7 K/ps, under 0.3 GPa, and another, PET-MAD, annealed them. VASP, in r²SCAN+rVV10 without spin, then relaxed each glass's atoms and volume at 0 K. The melts were cooled under a load, which was chosen to bring six trial glasses near their measured densities. So fast a quench leaves more disorder than a real glass has, and the composition may really crystallise or unmix.", "cell": "Number 1 of 6. One cell's values scatter about the glass's.", "atoms_in_the_cell": {"As": 20, "Sb": 20, "Se": 60}, "structure": {"method": "A learned potential's quench, last relaxed in r²SCAN+rVV10 by our DFT code.", "cubic_cell_side_angstrom": 14.33, "positions_angstrom": {"As": [[14.0, 3.87, 13.41], [13.15, 0.85, 3.74], [1.28, 5.18, 12.02], [3.06, 12.8, 8.73], [11.06, 8.8, 0.46], [7.81, 14.15, 12.48], [12.84, 7.51, 12.6], [7.34, 1.47, 2.44], [11.95, 2.44, 6.71], [13.75, 2.36, 10.05], [10.45, 6.13, 9.58], [0.0, 13.76, 0.84], [6.74, 8.42, 4.69], [12.57, 11.33, 2.89], [4.51, 7.4, 13.66], [0.72, 3.58, 4.96], [9.49, 6.87, 0.73], [9.96, 7.28, 6.1], [10.46, 3.01, 2.86], [8.7, 4.7, 3.33]], "Sb": [[8.08, 10.53, 0.9], [3.47, 10.9, 5.7], [5.66, 8.19, 8.63], [8.7, 1.13, 6.83], [10.85, 1.09, 13.97], [4.26, 0.43, 3.89], [4.12, 5.07, 4.74], [4.43, 14.23, 0.02], [4.11, 10.06, 11.22], [8.02, 4.16, 11.26], [2.62, 4.76, 1.27], [4.06, 1.42, 10.67], [13.48, 8.09, 4.4], [14.32, 9.89, 7.55], [12.45, 11.35, 11.15], [4.61, 9.94, 2.02], [7.11, 12.62, 8.53], [10.43, 10.68, 8.36], [5.31, 3.86, 8.02], [1.48, 13.15, 11.93]], "Se": [[2.53, 7.28, 0.71], [8.9, 13.76, 0.26], [7.44, 7.95, 1.28], [13.12, 3.85, 8.24], [9.28, 12.23, 10.09], [6.72, 9.73, 6.8], [12.67, 12.16, 8.66], [4.54, 13.1, 6.82], [9.66, 1.19, 11.68], [9.12, 6.49, 11.58], [1.23, 12.02, 6.55], [5.07, 5.01, 13.54], [12.33, 3.45, 11.71], [0.53, 10.24, 11.26], [9.46, 3.9, 9.14], [14.25, 2.82, 2.83], [2.17, 0.7, 8.94], [5.23, 4.69, 1.54], [14.07, 6.54, 10.8], [3.62, 5.72, 7.24], [4.81, 13.24, 10.63], [6.58, 9.65, 10.6], [9.78, 3.31, 0.55], [2.84, 2.6, 5.44], [3.36, 9.57, 8.71], [14.31, 9.35, 13.38], [1.67, 5.61, 3.64], [1.74, 12.25, 0.08], [10.43, 6.31, 2.9], [11.01, 0.75, 8.06], [13.44, 13.96, 12.06], [4.47, 7.88, 4.27], [10.59, 9.81, 2.62], [13.93, 1.16, 6.0], [6.2, 1.57, 13.15], [6.59, 10.62, 3.65], [1.55, 3.65, 10.24], [12.36, 10.01, 5.81], [13.18, 5.85, 0.09], [8.37, 12.99, 6.21], [11.97, 6.27, 6.55], [14.29, 9.76, 2.43], [6.65, 5.49, 6.35], [11.6, 9.01, 9.96], [7.17, 0.91, 8.94], [3.45, 7.55, 11.53], [12.37, 12.37, 0.7], [3.15, 11.8, 3.17], [8.9, 4.88, 5.79], [6.19, 2.19, 4.46], [1.27, 8.2, 5.86], [6.23, 13.66, 2.36], [5.72, 11.07, 14.09], [9.68, 9.94, 13.21], [0.46, 13.48, 3.26], [8.96, 7.55, 8.27], [2.52, 1.22, 12.8], [3.21, 1.42, 1.71], [9.49, 0.85, 3.4], [5.74, 5.11, 10.19]]}}, "density": {"method": "The volume that VASP's r²SCAN+rVV10 gave after the learned potential's quench.", "known_error": "It was about 4% under the measured density in 32 chalcogenide glasses and films.", "g_per_cm3": 4.89}, "thermal_conductivity": {"method": "Calculated by the harmonic theory of Allen and Feldman, in r²SCAN+rVV10 without spin, by our plane-wave PAW DFT code. That relaxed the cell's atoms again at its volume, to 0.003 eV/Å, and found its force constants by perturbation theory, at 300 eV and Γ. They were interpolated to 4×4×4 wavevectors, with the long-ranged forces of the Born charges. A mode's diffusivity sums its couplings to the others by the heat flux, and we gave that sum's delta function a Gaussian's standard deviation of 0.36 meV, which is four spacings of the lower half of the modes. The modes have Bose–Einstein statistics, and the structure is frozen at every temperature. Anharmonicity, the long free paths of sound waves, any electrons' heat and a film's interfaces are left out.", "known_error": "It usually reads low, and it failed its check on changes. For about 35 chalcogenide glasses and films at room temperature, it gave a median of about 0.75 of the measured value, and 0.6 to 1.15 for eight in ten. Most bulk selenides read about 0.7, as did Ge₂Sb₂Te₅, the best-measured film, while one laboratory's films and two Te-rich glasses mostly read high. It followed the changes among bulk Ge–Ga–Se glasses, but among like tellurides it did worse than assuming none. Other temperatures are unchecked, and many such glasses soften or crystallise below 600 K.", "at_300_k_w_per_m_k": 0.159, "along_x_y_and_z_at_300_k_w_per_m_k": [0.15, 0.165, 0.161], "by_temperature_w_per_m_k": {"100 K": 0.143, "150 K": 0.152, "200 K": 0.156, "250 K": 0.158, "300 K": 0.159, "400 K": 0.16, "500 K": 0.16, "600 K": 0.161}}, "dielectric_response": {"method": "Perturbation theory in r²SCAN+rVV10 by our DFT code, on one shifted k-point, with the ions' part from the harmonic modes at Γ. One soft mode can dominate that part in a cell.", "known_error": "These weren't checked against measurements, and defect levels in a quenched cell's gap can inflate them. In 99 chalcogenide cells the electronic constant was a median 6% above that of a method in VASP, and the static one 9%.", "electronic_dielectric_constant": 9.61, "static_dielectric_constant": 23.7, "mean_born_charges_e": {"As": 1.76, "Sb": 3.31, "Se": -1.69}}, "run_times": ["r²SCAN+rVV10 relaxation, perturbation theory with a field and Allen–Feldman sums in our DFT code (100 atoms): 1,279 s on 16 vCPUs (AMD EPYC)."]}